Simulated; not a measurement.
{"formula": "InGa4Al", "space_group": "C2/m", "property": "optical response and colour of a metal", "method": {"name": "r²SCAN", "program": "dft", "known_error": "In our tests on 21 metals, its reflectance near 633 nm missed the measured one by 4 percentage points in the median, but by 19 to 28 in copper, TiN and AuAl₂, and in an earlier test by 38 in VN."}, "notes": ["The spectrum is that of independent particles, without local fields or spin–orbit coupling. The free electrons' damping isn't calculated, but taken as 0.1 eV. The transitions between bands are smeared by 0.1 eV, and their lifetimes, which would smooth peaks and dips, are left out.", "A reflectance is a flat surface's at normal incidence, and the colour is that of its mirror reflection in daylight. They and ε are means over polarisations. The film is free-standing and has that mean ε, and the sunlight is AM1.5G. The sphere is far smaller than the wavelength, and a value for a range is a mean over photon energy.", "The lowest plasmon is taken as the first energy at which ε₁ rises through zero with an ε₂ under 2, or under 5 if that zero is sharp. The strongest peak of energy loss can lie far higher. Over 8 eV ε₁ often grazes zero, so the plasmon can be many eV wide, and another zero could have counted. Its energy hasn't been tested against measurement."], "structure": {"cell": {"a": 6.754, "b": 4.815, "c": 7.444, "beta": 99.79}, "sites": [["In", "2a", 0, 0, 0], ["Ga", "4i", 0.3194, 0, 0.7734], ["Ga", "4i", 0.3429, 0, 0.3484], ["Al", "2c", 0, 0, 0.5]], "relaxed_in": "r²SCAN", "starting_structure": "a calculated one from the Alexandria database"}, "values": {"unscreened_plasma_energy_of_free_electrons_eV": 8.14, "least_unscreened_plasma_energy_over_polarisations_eV": 6.97, "polarisation_of_plasmon_and_onset": "in the direction in which the crystal conducts best", "lowest_plasmon_eV": 13.2, "interband_onset_eV": null, "reflectance_percent": {"450 nm": 87, "550 nm": 86, "633 nm": 84, "650 nm": 84}, "permittivity_at_633_nm": {"ε1": -44, "ε2": 35}, "interband_ε2": {"0.5 eV": 145, "0.75 eV": 101, "1 eV": 100, "1.25 eV": 72, "1.5 eV": 48, "2 eV": 32, "3 eV": 8.7, "5 eV": 1.6}, "plasmonic_quality_−ε1/ε2_at_633_nm": 1.3, "colour_CIELAB": {"L*": 94, "a*": 0, "b*": -1, "C*": 1}, "sunlight_absorbed_by_an_opaque_piece_percent": 15, "daylight_through_a_10_nm_film_percent": 8, "width_of_hyperbolic_range_eV": 0.0, "absorption_of_a_small_sphere_in_water_um2_per_um3": {"400 to 700 nm": 3.8, "700 to 1350 nm": 1.3}, "mean_interband_ε2_from_800_to_2500_nm": 89}, "ground_state": {"method": "r²SCAN", "program": "dft", "energy_above_hull_meV_per_atom": 110, "magnetic_order": "none"}, "notes_on_the_results": {"notes": ["The free electrons' plasma energy is 8.14 eV (9.1 along b, 8.2 at 34° from c and 7.0 at 44° from a). The plasmon is given for light polarised in the direction in which the crystal conducts best. With the transitions between bands, the lowest plasmon lies at 13.20 eV, where that polarisation's ε₁ rises through zero and ε₂, with the free electrons' part, is 0.09.", "For light polarised in the direction in which the crystal conducts best, the ε₂ of the transitions between bands is already over 1 at 0.3 eV, the lowest energy that is looked at, so no onset is given. A clear window, in which it stays under 1 just above the plasmon, is looked for only where the plasmon lies under 5 eV.", "At 633 nm, by axis, ε is −53 + 21i along b, −42 + 39i perpendicular to the ab plane and −37 + 44i along a. Depending on the polarisation, the reflectance runs from 80 to 91%, a contrast of 10 points by the unrounded values.", "The absorption of a small sphere of it in water has no strong, clear peak between 0.5 and 5 eV, but rises to 46 μm² per μm³ by 5 eV. The sphere's plasmon needs ε₁ near −3.5 and a small ε₂.", "From 0.80 eV to 1.07 eV, ε₁ is negative for one polarisation and positive for another. But to count as hyperbolic it has to be larger in size than ε₂ in both, and no such range is 0.05 eV wide. Within that stretch it comes nearest at 0.92 eV, where ε is −139 + 102i along b and 41 + 86i at 34° from c."]}, "run_times": {"this_property": ["r²SCAN single point with independent-particle optics (6 atoms, 576 k-points, 72 bands, k·p interpolation between the k-points): 1.9 min on 4 vCPUs (AMD EPYC)."]}}